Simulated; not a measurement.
{"formula": "CePt4P2", "space_group": "Pnma", "property": "Bader charges", "method": {"name": "r²SCAN, with Bader's analysis of the density", "program": "our DFT code", "known_error": "In our tests on over 100 crystals, our DFT code's and VASP's mean charges of an element differed by 0.01 e in the median, and by about 0.3 e at most, in perchlorates, where our DFT code's match a calculation with all the electrons."}, "notes": ["Sites are numbered by element in the order of the structure's list, and are given only where an element's atoms differ by 0.05 e or more.", "A Bader charge is not an oxidation state: in a salt it's usually smaller, and in an alloy it also counts how the atoms share the space.", "Our own script averages the atoms' charges, and gives any maximum of the density on a bond between two like atoms of a non-metal or metalloid to those atoms.", "Electrons between the atoms, as in an electride, count as an atom's unless the density has a maximum there.", "The values leave out spin–orbit coupling.", "The remaining notes are on the crystal's structure and ground state.", "r²SCAN leaves the 4f electron of trivalent Ce at the Fermi level, which can make an insulator a metal. A partly filled 4f shell has several states in r²SCAN, and a calculation can end in one that is up to 0.1 eV per atom above the lowest.", "r²SCAN can give a metal moments that are too large, or that the real one lacks, and can choose the wrong order."], "caution": "The crystal's structure or ground state is in some doubt; see the notes after the results.", "values": {"mean_charges_e": {"Ce": 1.71, "Pt": -0.43, "P": 0.0}, "charges_of_unlike_sites_e": {"Pt1": -0.61, "Pt2": -0.4, "Pt3": -0.38, "Pt4": -0.32}, "mean_basin_volumes_Å3": {"Ce": 18.3, "Pt": 18.7, "P": 13.2}}, "structure": {"cell": {"a": 7.344, "b": 4.17, "c": 15.636}, "sites": [["Ce", "4c", 0.1532, 0.25, 0.1804], ["Pt", "4c", 0.015, 0.25, 0.6816], ["Pt", "4c", 0.0248, 0.25, 0.9416], ["Pt", "4c", 0.2455, 0.25, 0.374], ["Pt", "4c", 0.3719, 0.25, -0.0033], ["P", "4c", 0.1852, 0.25, 0.8072], ["P", "4c", 0.2071, 0.25, 0.5558]], "relaxed_in": "r²SCAN", "starting_structure": "a measured one from the Crystallography Open Database"}, "ground_state": {"method": "r²SCAN", "program": "our DFT code", "energy_above_hull_meV_per_atom": 15, "magnetic_order": "antiferromagnetic", "kind_of_order_is_decided_in_this_method": false}, "notes_on_the_results": {"notes": ["The remaining notes are on the crystal's structure and ground state.", "The magnetic order is undecided, since the lowest states are too close to rank with confidence."]}, "run_times": {"this_property": ["Our DFT code, r²SCAN single point with Bader charges (28 atoms, 180 k-points, spin-polarised): 9.5 min on 16 vCPUs (AMD EPYC)."]}}